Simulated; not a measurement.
{"formula": "NaAgPb2Cl6", "space_group": "R3", "property": "effective masses", "method": {"name": "r²SCAN+rVV10 without spin–orbit coupling or phonons, as the bare bands' conductivity masses, averaged over each edge's carriers at 300 K", "program": "The DFT code and BoltzTraP2 26.3.1"}, "notes": ["A carrier's mass is the harmonic mean over directions.", "The distance to the next band is the least at one k-point, among the states within 0.1 eV of the edge.", "Spin–orbit coupling on its heavy atoms can change the masses markedly.", "Coordinates of k are in the reciprocal axes of the conventional cell.", "The remaining notes are on the crystal's structure and ground state.", "r²SCAN+rVV10 puts Cu's and Ag's filled d levels too high, so such a compound's gap is typically 1 to 2 eV too narrow, and can close.", "With spin–orbit coupling a gap in r²SCAN+rVV10 is usually too narrow, so it needn't be nearer the real one than the gap without."], "caution": "Some of these results are doubtful; see the notes after them.", "values": {"electron_mass_mₑ": 1.8, "electron_masses_by_direction_mₑ": {"in the ab plane": 1.6, "along c": 2.6}, "electron_density_of_states_mass_mₑ": 9.6, "effective_density_of_conduction_states_at_300_K_per_cm3": 7.5e+20, "conduction_bottom_at": "near k = (0.47, −0.33, 0.59)", "distance_to_the_next_conduction_band_eV": 0.02, "hole_mass_mₑ": 13, "hole_masses_by_direction_mₑ": {"in the ab plane": 18, "along c": 7.9}, "hole_density_of_states_mass_mₑ": 16, "effective_density_of_valence_states_at_300_K_per_cm3": 1.6e+21, "valence_top_at": "near k = (0, 0, 0.49)", "distance_to_the_next_valence_band_eV": 0.0}, "structure": {"cell": {"a": 7.206, "c": 18.291}, "sites": [["Na", "3a", 0, 0, 0], ["Ag", "3a", 0, 0, 0.4945], ["Pb", "3a", 0, 0, 0.2066], ["Pb", "3a", 0, 0, 0.7038], ["Cl", "9b", 0.0291, 0.7205, 0.5995], ["Cl", "9b", 0.0284, 0.3082, 0.1005]], "relaxed_in": "r²SCAN+rVV10", "starting_structure": "a calculated one from the Alexandria database"}, "ground_state": {"method": "r²SCAN+rVV10", "program": "dft", "energy_above_hull_meV_per_atom": 49, "magnetic_order": "none"}, "notes_on_the_results": {"notes": ["HSE06 puts the valence top at Γ, so the holes' masses may differ from these."], "on_the_method": {"known_error": "We have no test on bands as narrow as its holes', whose masses depend strongly on the functional, and whose real carriers often hop as small polarons."}}, "run_times": {"this_property": ["r²SCAN+rVV10 single point with band energies, 2 runs (10 atoms, 50 k-points): 9 s (bands at 2 k-points) and 20 s (bands at 40 k-points) on 4 vCPUs (Intel Xeon).", "r²SCAN+rVV10 single point with band energies, 5 runs (10 atoms, 50 k-points): from 8 s (bands at 67 k-points) to 29 s (bands at 320 k-points) on 16 vCPUs (Intel Xeon), summing to 1.8 min.", "BoltzTraP2, band interpolation and Boltzmann transport (10 atoms, 6 bands, 616 irreducible k-points): 20 s on 4 vCPUs (Intel Xeon).", "Together these used 32 vCPU-minutes."]}}